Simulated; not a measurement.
{"formula": "KF", "space_group": "Fm-3m", "property": "the gap in a hybrid made for molecules, with unscreened exchange at long range", "method": {"name": "a long-range corrected hybrid, starting from the crystal as relaxed in r²SCAN", "program": "dft", "settings": {"hybrid": "LC-wPBE"}, "run_in": "LC-ωPBE", "as_run": ["The DFT code calculated the crystal as relaxed in r²SCAN, with no atom moved, in LC-ωPBE, which has no exact exchange at short range and 100% at long range, on PBE."], "in_general": "CAM-B3LYP (Yanai et al., 2004) and LC-ωPBE (Vydrov and Scuseria, 2006) lack a crystal's screening. Spin–orbit coupling and zero-point motion are left out. Allowing for those, in our tests CAM-B3LYP's gaps were 1 to 3 eV too wide in semiconductors and main-group oxides, and LC-ωPBE's 4 to 5, reaching 5 and 7 with partly filled d shells. CAM-B3LYP was within about 1 eV in alkali halides and alkaline-earth fluorides. The DFT code gives the levels and the moments. Our own scripts find the band edges, taking levels between the k-mesh's points from a like hybrid of shorter range."}, "notes": ["The DFT code calculated the crystal as relaxed in r²SCAN, with no atom moved, in LC-ωPBE, which has no exact exchange at short range and 100% at long range, on PBE."], "structure": {"cell": {"a": 5.318}, "sites": [["K", "4a", 0, 0, 0], ["F", "4b", 0.5, 0.5, 0.5]], "relaxed_in": "r²SCAN", "starting_structure": "a measured one from the Crystallography Open Database"}, "values": {"band_gap_by_LC-ωPBE_in_eV": 13.99}, "notes_on_the_results": {"notes": ["Band gap (LC-ωPBE): 13.99 eV, direct, at Γ. r²SCAN's own gap is 6.91 eV, and direct."]}, "run_times": {"this_calculation": ["LC-ωPBE single point (2 atoms, 5×5×5 k-mesh): 3 s on 16 vCPUs (Intel Xeon).", "The DFT code, double-range-separated hybrid single point with band energies (2 atoms, 5×5×5 k-mesh, bands at 4 k-points): 7 s on 16 vCPUs (Intel Xeon).", "Together these used 2.7 vCPU-minutes."]}}